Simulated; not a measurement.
{"film": "amorphous In–Ga–Zn oxide (In:Ga:Zn = 2:1:2)", "defect": "one H in an oxygen vacancy", "method": "Plane-wave PAW DFT in VASP 6.6.1, with the potentials In_d, Ga_d_GW, Zn, O and H, at 450 eV, in a periodic amorphous cell of about 72 metal atoms, made self-consistent at the one k-point (¼, ¼, ¼). Each run begins with a rough one in PBEsol, which in a charged cell gives a BRMIX warning, as it starts from neutral atoms. Every run is a single point at a structure that r²SCAN relaxed in our DFT code, in a cell that a learned potential had quenched. A defect's structure is a minimum from a search about one site. It needn't be the lowest there, nor its charge the stable one. The cell has one defect for about 100 O, and a uniform background cancels any charge. Its O are matched to the perfect film's by the least movement, which also names any vacant site, and a distance from the defect is from the nearest of that site and its H. r²SCAN and LAK are meta-GGAs, and HSE06 is a screened hybrid. A quadrupole coupling, as NMR sees it, is C_Q = eQV_zz/h, where V_zz is the largest principal value in size of the electric field gradient at the nucleus, with the atoms at rest and no spin. η is that tensor's asymmetry, from 0 to 1, and near 1 the sign of C_Q means little. Q is 2.85783 for ²H, −25.58 for ¹⁷O, 772 for ¹¹⁵In, 107 for ⁷¹Ga and 122 for ⁶⁷Zn, in mb (Pyykkö, Mol. Phys. 116, 1328, 2018), the last good to 8%. The cores are frozen, so their polarisation is left out. The atoms described are any H, any hydroxyl's O, the nearest metal to any H on metal and, where electrons are trapped, the nearby metal or pair of metals whose spheres gain most s electrons in r²SCAN. Beside an H, those must also match the metals that hold the electrons in our DFT code. If that leaves no O or no metal, the most changed one is added, which is that within 4 Å whose 1s level the defect moves most, up or down. In, Ga and Zn count as bonded to O within 2.65, 2.35 and 2.5 Å, and to H within 2.45, 2.2 and 2.25, and H to O within 1.3.", "film's_making": "The film is modelled by 7 cubic, periodic and stoichiometric cells of 161 atoms, with no surface and no hydrogen of their own. A learned potential cooled each from a melt, at 10 K/ps from 1,900 to 700 K, at no pressure. 1 more of this film's cells was dropped for beginning to crystallise. r²SCAN relaxed the cells to zero pressure, though a cube keeps a shear stress of about 1 GPa, and aged them: it put a vacancy (neutral, and +2) or a proton at each O, or a hydride beside each metal atom, relaxed, undid that and relaxed again, and kept any form that was over 0.04 eV lower with no O–O or metal–metal bond. A wider search can still find lower ones. A sputtered or ALD film isn't made so, and its structure may differ.", "known_errors": "Against PySCF's r²SCAN with all electrons in 11 small molecules, the gradients at In, Ga and Zn were on average 10 to 12% too small with the usual potentials, and 2 to 4% with semicore ones, which free the next s and p shells. With either they were about 4% too small at O, and 3% too large at H. In four cells of amorphous InGaZnO₄, semicore potentials raised In's by 10%, Ga's by 9% and Zn's by 4%. No value here is corrected for that. In five defects' cells with the usual potentials, a cutoff of 600 eV or four k-points moved an element's in r²SCAN by under 1% on average. No larger cell was tried, and no second code has repeated a film.", "lab_check": "Against seven measured couplings of Zn, Ga and O in crystalline oxides and hydroxides, r²SCAN's median miss was 20%, which misses our bar of 15%, LAK's 20% and HSE06's 18%. r²SCAN's were 20 to 26% too small at three Ga, 43% at the one Zn, and up to 17% too large at three O. With semicore potentials, which we tried afterwards, its median miss was 18%. We found none at In or H, or in a film.", "series": "Quadrupole couplings: single H atoms in oxygen vacancies in amorphous In–Ga–Zn oxide (In:Ga:Zn = 2:1:2)", "cell": {"name": "cell 4, site 117", "atoms_with_no_defect": "In28 Ga14 Zn28 O91", "side_Å": 12.72, "film's_density_g/cm³": 6.03}, "charge": "+1", "hydrogen_is": "H on metal", "metals_about_the_vacant_site_in_the_perfect_film": "In2Zn2", "atoms_within_4_Å_of_the_defect_or_described_below,_by_their_numbers_in_this_cell,_xyz_in_Å": "the vacant site: 0.09 -0.58 0.15; H 160: 0.00 0.00 0.00; In 18: 0.15 0.55 -1.65; In 26: 1.49 -2.05 -1.03; O 153: 2.09 -1.76 0.94; Zn 49: 1.25 -0.59 2.42; O 144: 0.26 -1.35 -2.62; O 155: 2.66 -0.15 -1.30; O 90: -0.63 2.92 0.36; Zn 47: -2.05 -1.46 2.22; O 111: -0.21 -1.40 3.22; O 81: -1.58 1.53 -2.48; O 87: -2.73 -1.02 -1.62; O 154: -2.58 0.35 2.24; O 149: -2.44 -2.83 0.89; O 109: 0.33 -3.89 -1.04; O 115: 1.19 1.79 -2.89; Zn 42: -1.91 2.87 -1.06; O 79: 2.73 0.57 2.40; In 4: 3.76 -0.23 0.47; O 120: -3.44 1.68 -0.71; Ga 34: -3.67 1.00 0.92; Zn 61: -1.50 -4.16 -0.11", "nuclei": [{"nucleus": "²H of atom 160", "is": "an H on metal", "neighbours_(and_how_many_O_each_metal_has)": "In at 1.75 Å (4 O); nearest O at 2.89 and 2.96 Å", "C_Q_MHz": {"r²SCAN": 0.057, "LAK": 0.059, "HSE06": 0.058}, "η": {"r²SCAN": 0.06, "LAK": 0.07, "HSE06": 0.06}}, {"nucleus": "¹⁷O of atom 87", "is": "the most changed O within 4 Å", "neighbours_(and_how_many_O_each_metal_has)": "Ga at 1.82 Å (4 O), Ga at 1.85 Å (5 O), Zn at 2.10 Å (5 O)", "from_the_defect_Å": 3.34, "in_the_perfect_film": "Ga at 1.84 Å (4 O), Ga at 1.88 Å (5 O), In at 2.38 Å (5 O)", "moved_from_there_Å": 0.37, "in_the_perfect_film_in_r²SCAN": {"C_Q_MHz": 3.07, "η": 0.76}, "C_Q_MHz": {"r²SCAN": 3.86, "LAK": 3.62, "HSE06": 3.96}, "η": {"r²SCAN": 0.29, "LAK": 0.26, "HSE06": 0.34}}, {"nucleus": "¹¹⁵In of atom 18", "is": "the nearest metal to an H on metal", "neighbours": "O at 2.03, 2.14, 2.15 and 2.63 Å; H at 1.75 Å; nearest metal In at 2.99 Å", "from_the_defect_Å": 1.75, "in_the_perfect_film": "O at 2.11, 2.11, 2.13, 2.14 and 2.38 Å; nearest metal In at 3.03 Å", "moved_from_there_Å": 0.56, "in_the_perfect_film_in_r²SCAN": {"C_Q_MHz": -210, "η": 0.72}, "C_Q_MHz": {"r²SCAN": -430, "LAK": -422, "HSE06": -451}, "η": {"r²SCAN": 0.18, "LAK": 0.17, "HSE06": 0.17}}], "other_atoms_within_4_Å": {"columns": "the atom (and its neighbours), its distance from the defect in Å, C_Q in MHz in the perfect film in r²SCAN, the same here in r²SCAN, LAK and HSE06, and η here in r²SCAN", "rows": ["In 26 (5 O, was 6 O) 2.35 147 -152 -152 -160 0.38", "O 153 (In3Zn) 2.45 1.64 2.33 2.12 2.48 0.66", "Zn 49 (3 O, was 4 O) 2.55 -24.9 43.6 44.2 -45.6 0.99", "O 144 (In3, was In3Ga) 2.88 3.03 3.44 3.18 3.69 0.94", "O 155 (In3Zn) 2.96 3.75 -3.33 -3.15 -3.47 0.49", "O 90 (InZn2) 3.01 4.16 4.68 4.36 4.85 0.76", "Zn 47 (4 O) 3.10 14.3 25.9 26.5 26.6 0.75", "O 111 (In2Zn2) 3.19 2.29 2.22 2.09 2.33 0.63", "O 81 (In2GaZn) 3.31 1.30 -1.45 -1.40 -1.52 0.73", "O 154 (InGaZn) 3.44 4.58 4.17 3.86 4.34 0.35", "O 149 (Zn3) 3.46 3.79 4.31 4.01 4.45 0.52", "O 109 (In2GaZn) 3.52 0.88 0.92 0.79 1.04 0.22", "O 115 (In2Zn) 3.60 4.29 4.09 3.72 4.37 0.90", "Zn 42 (4 O) 3.60 22.0 20.8 21.1 21.2 0.35", "O 79 (InZn3) 3.66 -2.79 2.19 2.10 2.23 0.92", "In 4 (6 O) 3.71 337 -354 -350 -375 0.73", "O 120 (Ga2Zn) 3.90 -4.54 -4.78 -4.58 -4.91 0.80", "Ga 34 (4 O) 3.91 -21.2 -25.1 -25.1 -26.4 0.19", "Zn 61 (5 O) 3.92 20.1 25.5 26.1 25.9 0.61"]}, "run_times": ["r²SCAN ground state, with core levels and field gradients, in VASP, 2 runs (161 atoms): 385 to 863 s each on 16 vCPUs (AMD EPYC, Intel Xeon).", "LAK ground state, with core levels and field gradients, in VASP (161 atoms): 551 s on 16 vCPUs (Intel Xeon).", "HSE06 ground state, with core levels and field gradients, in VASP (161 atoms): 2,587 s on 16 vCPUs (Intel Xeon)."]}